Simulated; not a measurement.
{"formula": "LaIrO5", "space_group": "P-1", "property": "relaxed structure and formation energy", "method": {"name": "r²SCAN", "program": "Our DFT code, and our DFT code for spin–orbit coupling, in r²SCAN's locally collinear form", "known_error": "On oxides and halides in our tests, it missed measured formation enthalpies by 0.07 eV per atom and volumes by 1% on average."}, "notes": ["A learned potential took the relaxation's first steps, and DFT finished it. No distortion of lower symmetry was looked for, except any that an order of spins or orbitals brings, so the crystal may be unstable against one.", "The values with spin–orbit coupling rest on a further run, with no atom moved and the spins started along c. All the others leave it out. In our tests on six compounds, our DFT code and VASP differed by 0.01 eV per atom on average in the coupling's effect on the formation energy.", "The hull is built from a list of measured and predicted phases of these elements, in the same method. Most of those were relaxed by a learned potential and then loosely by DFT, which in a few left the potential's cell as it was.", "In our tests the cohesive energies of 22 transition metals missed by 0.4 eV per atom on average, and a compound carries its elements' errors in proportion.", "A label such as Ir1 counts that element's sites, in the structure's order.", "The formation energy is relative to double hcp La, fcc Ir and O₂ molecules.", "Our list of phases has no other structure of this formula, so none was compared.", "Its two gaps alone don't show whether spin–orbit coupling has inverted the bands.", "Without a U, r²SCAN can turn an insulating oxide or halide with moments into a metal.", "The magnetic orders were compared without spin–orbit coupling, which is strong on Ir, and can change which is lowest.", "r²SCAN can give a metal moments that are too large, or that the real one lacks, and can choose the wrong order."], "caution": "Some of these results are doubtful; see the notes after them.", "structure": {"cell": {"a": 5.613, "b": 5.681, "c": 7.522, "alpha": 69.82, "beta": 70.16, "gamma": 71.7}, "sites": [["La", "2i", 0.4409, 0.5569, 0.2486], ["Ir", "1a", 0, 0, 0], ["Ir", "1b", 0, 0, 0.5], ["O", "2i", 0.0112, 0.8665, 0.2821], ["O", "2i", 0.2054, 0.2192, 0.3364], ["O", "2i", 0.2486, 0.1767, 0.9391], ["O", "2i", 0.2614, 0.7059, 0.9624], ["O", "2i", 0.299, 0.7328, 0.5322]], "relaxed_in": "r²SCAN", "before_relaxation": {"source": "a calculated one from the Alexandria database", "space_group": "C2/c", "cell": {"a": 9.369, "b": 6.699, "c": 7.668, "beta": 114.11}, "sites": [["La", "4e", 0, 0.4547, 0.25], ["Ir", "4a", 0, 0, 0], ["O", "4e", 0, 0.0842, 0.25], ["O", "8f", 0.0113, 0.2866, 0.9663], ["O", "8f", 0.2129, 0.0148, 0.6094]]}}, "values": {"formation_energy_eV_per_atom": -1.651, "energy_above_hull_meV_per_atom": 147, "cohesive_energy_eV_per_atom": 5.26, "band_gap_eV": 0.0, "states_at_fermi_level_per_eV_per_atom": 0.15, "unenhanced_sommerfeld_coefficient_mJ_per_K2_per_mol_of_atoms": 0.35, "density_g_per_cm3": 6.61, "volume_Å3_per_atom": 14.74, "magnetic_order": "antiferromagnetic", "kind_of_order_is_decided_in_this_method": false, "net_moment_μB_per_formula_unit": 0.0, "formation_energy_with_spin_orbit_eV_per_atom": -1.668, "band_gap_with_spin_orbit_eV": 0.09, "dimensions_of_bonding": 3, "is_polar": false, "nearest_neighbours_Å": {"Ir–O": 1.81, "La–O": 2.41}, "neighbours": {"La": "7 O at 2.41 to 2.49 Å", "Ir1 and Ir2": "6 O at 1.81 to 2.01 Å [IrO₆ octahedron, uneven bonds, angles 86 to 94°]", "O1": "2 Ir at 2.01 Å (139° apart) and 1 La at 2.49 Å", "O2 and O3": "1 Ir at 1.81 Å and 1 La at 2.41 to 2.45 Å", "O4 and O5": "1 Ir at 1.88 to 1.90 Å and 2 La at 2.41 to 2.46 Å"}, "shortest_distances_of_other_pairs_Å": {"La–Ir": 3.46, "Ir–Ir": 3.76, "La–La": 3.82}, "lowest_mixture_of_other_formulas": [{"formula": "La2IrO6", "space_group": "P2_1/c", "share_of_atoms": 0.643, "formation_energy_eV_per_atom": -2.475, "structure_is_from": "Alexandria"}, {"formula": "IrO2", "space_group": "P4_2/mnm", "share_of_atoms": 0.214, "formation_energy_eV_per_atom": -0.949, "structure_is_from": "the Materials Project"}, {"formula": "O2", "space_group": "C2/m", "share_of_atoms": 0.143, "formation_energy_eV_per_atom": -0.028, "structure_is_from": "the Materials Project"}], "energy_above_that_mixture_meV_per_atom": 147}, "notes_on_the_results": {"notes": ["The states at the Fermi level are averaged over about 0.1 eV. Its bands overlap so little that this average may be what gives it most of them, so they and the Sommerfeld coefficient are only rough.", "The crystal's relaxation began in space group C2/c with 14 atoms in the primitive cell, and didn't keep that symmetry.", "The magnetic order is undecided, since the lowest states are too close to rank with confidence.", "Against the structure on which the magnetic orders were first compared, the lowest one's relaxation strains the crystal by up to 2.4% and shifts atoms by up to 0.52 Å.", "Any gap is under 0.05 eV, as the valence and conduction bands touch or nearly do.", "The run with the coupling has a gap of 0.09 eV, and the ground state has none without it, where one under 0.05 eV counts as none. With the coupling, single spins ended up to 93° from their starting order and axis, so its changes include that.", "With spin–orbit coupling, Ir's spin density can point many ways within each atom, and r²SCAN has no unique form for that. The run with it takes the locally collinear form, which follows the spin's direction at each point. The gap and Ir's spin can depend strongly on that choice, and on the code. The projected form, which is our DFT code's default and takes only the spin along one axis, tends to give narrower gaps, and the multicollinear form wider ones. None is known to be the most accurate. We haven't tested this form's energies or densities of states against another code."]}, "run_times": {"relaxation_and_ground_state": ["The learned potential PET-MAD, first guess at the structure, which DFT may not use (14 atoms): 21 s on 4 vCPUs (AMD EPYC).", "Our DFT code, r²SCAN single point, 2 runs (14 atoms): 10 s (144 k-points, light settings) and 49 s (48 k-points, spin-polarised) on 4 vCPUs (AMD EPYC).", "Our DFT code, r²SCAN single point, 19 runs (spin-polarised): from 11 s (14 atoms, 144 k-points, light settings) to 6.9 min (28 atoms, 240 k-points) on 16 vCPUs, summing to 24 min.", "Our DFT code, r²SCAN relaxation, 5 runs: from 61 s (14 atoms, 192 k-points, 12 steps) to 19 min (28 atoms, 105 k-points, spin-polarised, 9 steps) on 16 vCPUs, summing to 51 min.", "Our DFT code, r²SCAN single point with band energies, 3 runs (28 atoms, 240 k-points, spin-polarised): from 2.2 min (bands at 45 k-points) to 9.6 min (bands at 322 k-points) on 16 vCPUs, summing to 14 min.", "Our DFT code, r²SCAN single point with band energies (28 atoms, 60 k-points, bands at 14 k-points, with the density of states on a finer mesh, spin-polarised): 2.9 min on 16 vCPUs (Intel Xeon).", "Our DFT code, r²SCAN+SOC single point with band energies (28 atoms, 60 k-points, bands at 14 k-points, with a search for the band edges over many further k-points, with the density of states on a finer mesh): 36 min on 16 vCPUs (Intel Xeon).", "Together these used 34 vCPU-hours."]}}